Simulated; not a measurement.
{"formula": "AuOCl", "space_group": "R-3", "property": "elastic stiffness", "method": {"name": "r²SCAN, from the stresses under strains of about 1% with the atoms relaxed, at 0 K", "program": "dft", "known_error": "In our tests of r²SCAN on semiconductors and insulators without moments, the bulk modulus was typically 6% from the measured one (167 crystals), and the shear modulus 4%, mostly too high (57)."}, "notes": ["The constants are the independent ones, in Voigt's notation, with x along a and y in the plane of a and b.", "The first three moduli are a polycrystal's, as Hill's means of Reuss's and Voigt's bounds, and they give the sound speeds and the Debye temperature. The hydrostatic bulk modulus is a single crystal's, in the limit of zero pressure. The minimum conductivity is Cahill's estimate of what vibrations alone would carry in the same solid fully disordered, at high temperature, and isn't the crystal's.", "An elastically stable crystal can still have unstable vibrations.", "The values leave out spin–orbit coupling.", "The remaining notes are on the crystal's structure and ground state.", "In our tests on compounds of Rh, Ir, Pd, Pt or Au with oxygen or a halogen, the gap in r²SCAN was typically 30 to 50% narrower than HSE06's, which may itself be too wide."], "caution": "Some of these results are doubtful; see the notes after them.", "structure": {"cell": {"a": 13.684, "c": 6.468}, "sites": [["Au", "18f", 0.0588, 0.4698, 0.1733], ["O", "18f", 0.0118, 0.5857, 0.1165], ["Cl", "18f", 0.0681, 0.1822, 0.8009]], "relaxed_in": "r²SCAN", "starting_structure": "a measured one from the Crystallography Open Database"}, "values": {"bulk_modulus_GPa": 54.0, "shear_modulus_GPa": 19.1, "young_modulus_GPa": 51.4, "poisson_ratio": 0.34, "elastically_stable": true, "elastic_constants_GPa": {"C11": 85.3, "C12": 43.0, "C13": 40.4, "C33": 70.7, "C44": 25.8, "C14": -13.3, "C15": -2.2}, "density_g_per_cm3": 7.08, "hydrostatic_bulk_modulus_GPa": 53.7, "bulk_modulus_bounds_GPa": [53.7, 54.3], "shear_modulus_bounds_GPa": [15.9, 22.4], "universal_anisotropy_index": 2.0, "bulk_over_shear_modulus": 2.82, "young_moduli_along_x_y_z_GPa": [42.0, 42.0, 45.3], "linear_compressibilities_along_x_y_z_per_TPa": [5.22, 5.22, 8.18], "longitudinal_sound_speed_km_per_s": 3.35, "transverse_sound_speed_km_per_s": 1.64, "mean_sound_speed_km_per_s": 1.85, "debye_temperature_K": 205, "minimum_lattice_thermal_conductivity_W_per_m_K": 0.51}, "ground_state": {"method": "r²SCAN", "program": "dft", "energy_above_hull_meV_per_atom": 0, "magnetic_order": "none"}, "notes_on_the_results": {"notes": ["The crystal is so anisotropic that its polycrystal's shear modulus, and what follows from that, is only a rough guide."]}, "run_times": {"this_property": ["r²SCAN relaxation in a fixed cell for the elastic constants, 5 runs (18 atoms, 80 k-points): from 11 s (3 steps) to 32 s (5 steps) on 16 vCPUs (AMD EPYC), summing to 2.1 min."]}}